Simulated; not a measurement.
{"material": "amorphous As₂₁Se₇₉", "nominal_atomic_percent": {"As": 21.0, "Se": 79.0}, "how_its_cells_were_made": "A learned potential (a NEP) cooled 6 melts of about 100 atoms (starting temperature 1200 K) at 0.7 K/ps, under 0.3 GPa, and another, PET-MAD, annealed them. VASP, in r²SCAN+rVV10 without spin, then relaxed each glass's atoms and volume at 0 K. The melts were cooled under a load, which was chosen to bring six trial glasses near their measured densities. So fast a quench leaves more disorder than a real glass has, and the composition may really crystallise or unmix.", "cell": "Number 1 of 6. One cell's values scatter about the glass's.", "atoms_in_the_cell": {"As": 22, "Se": 82}, "structure": {"method": "A learned potential's quench, last relaxed in r²SCAN+rVV10 by our DFT code.", "cubic_cell_side_angstrom": 14.56, "positions_angstrom": {"As": [[1.39, 0.72, 7.36], [6.21, 10.48, 12.89], [4.72, 9.5, 10.1], [10.59, 4.24, 7.46], [12.03, 4.1, 2.88], [7.58, 12.88, 10.51], [4.18, 13.23, 14.4], [5.75, 7.06, 14.55], [14.03, 3.13, 5.76], [10.15, 8.01, 4.62], [2.91, 3.53, 13.71], [11.29, 7.82, 8.03], [9.97, 14.2, 0.96], [12.81, 14.34, 8.17], [1.87, 10.98, 14.39], [11.97, 12.09, 3.89], [2.71, 8.86, 2.08], [9.58, 7.02, 1.16], [1.28, 12.08, 3.4], [4.73, 14.17, 8.62], [13.47, 9.5, 10.32], [7.52, 14.36, 13.33]], "Se": [[14.22, 1.74, 8.71], [8.54, 4.49, 6.22], [2.98, 5.85, 13.05], [12.41, 5.29, 11.33], [12.96, 9.52, 1.53], [2.25, 7.73, 7.38], [12.06, 1.56, 11.39], [8.67, 10.66, 6.02], [4.58, 11.57, 11.43], [8.6, 8.35, 6.47], [1.7, 2.3, 5.58], [7.86, 7.92, 11.07], [4.56, 8.77, 13.34], [10.03, 10.37, 12.97], [4.65, 3.06, 10.69], [1.2, 9.55, 11.12], [0.97, 0.58, 13.0], [2.54, 2.23, 10.14], [8.92, 2.84, 4.52], [6.85, 2.02, 3.95], [4.79, 6.22, 3.27], [13.21, 7.55, 2.77], [8.08, 0.6, 11.12], [0.91, 3.68, 0.45], [9.89, 2.82, 9.32], [6.49, 11.03, 5.13], [2.47, 6.61, 2.84], [9.94, 5.97, 8.96], [5.59, 7.67, 4.86], [3.01, 12.34, 8.58], [6.43, 14.5, 4.99], [5.52, 5.76, 7.47], [11.24, 0.76, 6.62], [14.41, 4.84, 7.43], [13.52, 7.47, 9.01], [11.26, 0.73, 2.7], [14.08, 6.34, 12.58], [9.33, 0.95, 7.98], [8.92, 4.78, 0.55], [0.75, 11.55, 12.31], [8.99, 6.28, 3.38], [6.15, 5.38, 12.75], [4.15, 14.1, 2.11], [12.46, 5.83, 1.24], [12.38, 2.3, 1.3], [11.58, 3.51, 12.63], [6.08, 2.51, 8.87], [1.09, 8.72, 0.26], [6.78, 13.03, 8.25], [9.82, 13.25, 4.45], [13.26, 0.04, 12.74], [0.42, 12.38, 1.15], [3.68, 12.07, 3.17], [8.53, 1.42, 0.22], [2.23, 0.05, 11.09], [1.46, 5.89, 11.28], [5.25, 0.53, 13.3], [3.37, 3.0, 2.76], [10.98, 10.7, 2.18], [4.42, 0.07, 6.22], [11.83, 6.76, 5.93], [1.75, 1.78, 1.58], [1.36, 9.73, 3.91], [10.07, 8.54, 11.51], [7.74, 8.36, 0.2], [12.23, 10.26, 5.49], [10.92, 12.13, 11.61], [8.49, 4.99, 12.82], [14.29, 4.4, 3.73], [8.52, 12.93, 2.51], [12.08, 11.37, 7.58], [4.92, 3.51, 7.1], [6.47, 9.45, 3.44], [6.0, 11.78, 0.37], [14.29, 13.77, 6.38], [7.03, 9.38, 9.36], [14.17, 11.11, 8.64], [4.65, 3.74, 0.88], [1.19, 6.22, 5.99], [3.75, 6.56, 8.79], [9.69, 12.02, 9.66], [4.13, 10.43, 7.92]]}}, "density": {"method": "The volume that VASP's r²SCAN+rVV10 gave after the learned potential's quench.", "known_error": "It was about 4% under the measured density in 32 chalcogenide glasses and films.", "g_per_cm3": 4.37}, "thermal_conductivity": {"method": "Calculated by the harmonic theory of Allen and Feldman, in r²SCAN+rVV10 without spin, by our plane-wave PAW DFT code. That relaxed the cell's atoms again at its volume, to 0.003 eV/Å, and found its force constants by perturbation theory, at 300 eV and Γ. They were interpolated to 4×4×4 wavevectors, with the long-ranged forces of the Born charges. A mode's diffusivity sums its couplings to the others by the heat flux, and we gave that sum's delta function a Gaussian's standard deviation of 0.34 meV, which is four spacings of the lower half of the modes. The modes have Bose–Einstein statistics, and the structure is frozen at every temperature. Anharmonicity, the long free paths of sound waves, any electrons' heat and a film's interfaces are left out.", "known_error": "It usually reads low, and it failed its check on changes. For about 35 chalcogenide glasses and films at room temperature, it gave a median of about 0.75 of the measured value, and 0.6 to 1.15 for eight in ten. Most bulk selenides read about 0.7, as did Ge₂Sb₂Te₅, the best-measured film, while one laboratory's films and two Te-rich glasses mostly read high. It followed the changes among bulk Ge–Ga–Se glasses, but among like tellurides it did worse than assuming none. Other temperatures are unchecked, and many such glasses soften or crystallise below 600 K.", "at_300_k_w_per_m_k": 0.14, "along_x_y_and_z_at_300_k_w_per_m_k": [0.13, 0.15, 0.139], "by_temperature_w_per_m_k": {"100 K": 0.128, "150 K": 0.134, "200 K": 0.137, "250 K": 0.139, "300 K": 0.14, "400 K": 0.141, "500 K": 0.141, "600 K": 0.141}}, "dielectric_response": {"method": "Perturbation theory in r²SCAN+rVV10 by our DFT code, on one shifted k-point, with the ions' part from the harmonic modes at Γ. One soft mode can dominate that part in a cell.", "known_error": "These weren't checked against measurements, and defect levels in a quenched cell's gap can inflate them. In 99 chalcogenide cells the electronic constant was a median 6% above that of a method in VASP, and the static one 9%.", "electronic_dielectric_constant": 7.83, "static_dielectric_constant": 9.75, "mean_born_charges_e": {"As": 1.65, "Se": -0.44}}, "run_times": ["r²SCAN+rVV10 relaxation, perturbation theory with a field and Allen–Feldman sums in our DFT code (104 atoms): 1,152 s on 16 vCPUs (AMD EPYC)."]}